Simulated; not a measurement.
{"formula": "Sr3Pd4Si4", "space_group": "Immm", "property": "relaxed structure and formation energy", "method": {"name": "r²SCAN", "program": "dft", "known_error": "On alloys and other crystals with few anions or none in our tests, it missed measured formation enthalpies by 0.05 eV per atom and volumes by 1.5% on average. Its competing phases and elements may have used any of our builds. Put on one zero, their energies agreed within 0.13 meV per atom in nine of ten, but about one magnetic run in fifty ended in another state."}, "notes": ["A learned potential took the relaxation's first steps, and DFT finished it. No distortion of lower symmetry was looked for, except any that an order of spins or orbitals brings, so the crystal may be unstable against one.", "The hull is built from a list of measured and predicted phases of these elements, in the same method. Most of those were relaxed by a learned potential and then loosely by DFT, which in a few left the potential's cell as it was.", "In our tests the cohesive energies of 22 transition metals missed by 0.4 eV per atom on average, and a compound carries its elements' errors in proportion.", "The states at the Fermi level are averaged over about 0.1 eV.", "A label such as Sr1 counts that element's sites, in the structure's order.", "The formation energy is relative to fcc Sr (ferromagnetic in r²SCAN, unlike the real metal; the moments lower that metal by about 8 meV per Sr atom), fcc Pd (ferromagnetic in r²SCAN, unlike the real metal; the moments lower that metal by about 10 meV per Pd atom) and diamond Si.", "Our list of phases has no other structure of this formula, so none was compared."], "values": {"formation_energy_eV_per_atom": -0.771, "energy_above_hull_meV_per_atom": 16, "cohesive_energy_eV_per_atom": 4.45, "band_gap_eV": 0.0, "states_at_fermi_level_per_eV_per_atom": 0.44, "unenhanced_sommerfeld_coefficient_mJ_per_K2_per_mol_of_atoms": 1.04, "density_g_per_cm3": 5.77, "volume_Å3_per_atom": 20.95, "magnetic_order": "none", "dimensions_of_bonding": 3, "is_polar": false, "nearest_neighbours_Å": {"Si–Si": 2.34, "Pd–Si": 2.46, "Sr–Si": 3.25, "Sr–Pd": 3.27}, "neighbours": {"Sr1": "4 Pd at 3.29 Å and 8 Si at 3.30 Å", "Sr2": "6 Si (2 at 3.25 and 4 at 3.37 Å) and 8 Pd (2 at 3.27, 4 at 3.28 and 2 at 3.40 Å) [1 more Si at 3.70 Å]", "Pd1": "4 Si (2 at 2.46 and 2 at 2.49 Å), 4 Pd at 3.08 Å and 4 Sr (2 at 3.27 and 2 at 3.40 Å)", "Pd2": "3 Si (1 at 2.46 and 2 at 2.48 Å) and 6 Sr (4 at 3.28 and 2 at 3.29 Å)", "Si1": "1 Si at 2.34 Å, 2 Pd at 2.48 Å and 6 Sr (2 at 3.25 and 4 at 3.30 Å)", "Si2": "5 Pd (3 at 2.46 and 2 at 2.49 Å) and 4 Sr at 3.37 Å [1 more Sr at 3.70 Å]"}, "lowest_mixture_of_other_formulas": [{"formula": "SrPdSi", "space_group": "P2_13", "share_of_atoms": 0.545, "formation_energy_eV_per_atom": -0.807, "structure_is_from": "the Materials Project"}, {"formula": "SrPd2Si2", "space_group": "I4/mmm", "share_of_atoms": 0.455, "formation_energy_eV_per_atom": -0.763, "structure_is_from": "the Materials Project"}], "energy_above_that_mixture_meV_per_atom": 16}, "structure": {"cell": {"a": 4.274, "b": 4.44, "c": 24.287}, "sites": [["Sr", "2a", 0, 0, 0], ["Sr", "4j", 0.5, 0, 0.1459], ["Pd", "4i", 0, 0, 0.248], ["Pd", "4j", 0.5, 0, 0.3998], ["Si", "4i", 0, 0, 0.4518], ["Si", "4j", 0.5, 0, 0.2984]], "relaxed_in": "r²SCAN", "before_relaxation": {"source": "a calculated one from the Open Quantum Materials Database", "space_group": "Immm", "cell": {"a": 4.286, "b": 4.433, "c": 24.411}, "sites": [["Sr", "2a", 0, 0, 0], ["Sr", "4j", 0.5, 0, 0.1458], ["Pd", "4i", 0, 0, 0.2482], ["Pd", "4j", 0.5, 0, 0.4003], ["Si", "4i", 0, 0, 0.452], ["Si", "4j", 0.5, 0, 0.299]]}}, "notes_on_the_results": {"notes": ["The relaxed crystal is itself among the listed phases, one from OQMD.", "No lower state came from starting with parallel or opposed spins."]}, "run_times": {"relaxation_and_ground_state": ["The learned potential PET-MAD, first guess at the structure, which DFT may not use (11 atoms): 16 s on 4 vCPUs (AMD EPYC).", "r²SCAN single point, 11 runs (11 atoms): from 11 s (128 k-points, light settings) to 25 s (128 k-points, spin-polarised, light settings) on 4 vCPUs (AMD EPYC), summing to 3.3 min.", "r²SCAN single point, 2 runs (22 atoms, spin-polarised, light settings): 15 s (100 k-points) and 23 s (120 k-points) on 16 vCPUs (AMD EPYC).", "r²SCAN relaxation (11 atoms, 200 k-points, 5 steps): 11 s on 16 vCPUs (AMD EPYC).", "r²SCAN single point with band energies (11 atoms, 200 k-points, bands at 171 k-points): 13 s on 16 vCPUs (AMD EPYC).", "Together these used 31 vCPU-minutes."]}}